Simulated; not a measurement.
{"formula": "LaCeAl2O6", "space_group": "R32", "property": "effective masses", "method": {"name": "r²SCAN+U without spin–orbit coupling or phonons, as the bare bands' conductivity masses, averaged over each edge's carriers at 300 K", "program": "The DFT code and BoltzTraP2 26.3.1"}, "notes": ["A carrier's mass is the harmonic mean over directions.", "The distance to the next band is the least at one k-point, among the states within 0.1 eV of the edge.", "The masses are averaged over magnetic domains.", "A density-of-states mass is that of one band with both spins which would hold as many carriers.", "The moments are held in their order, which a real crystal may have lost at 300 K. Another order, even of nearly the same energy, can halve or double a heavy mass.", "Values are capped at 50 mₑ. A heavier mass is only rough, and the interpolation's noise can make it far too light.", "These masses can depend strongly on the U, and with the same U two codes differed by a quarter in one of our tests. Real carriers in such a crystal may hop as small polarons, which are left out.", "Coordinates of k are in the reciprocal axes of the conventional cell.", "The remaining notes are on the crystal's structure and ground state.", "In our tests on UO₂, CeO₂ and CeF₃, the gap in r²SCAN+U was about 1 to 3 eV too narrow (against the measured gaps in Chen and Kaltsoyannis, J. Phys. Chem. C 126, 11426, 2022; Lukens et al., Chemical Science, 2023; and Itoh et al., Journal of Luminescence, 2009).", "r²SCAN+U can choose the wrong magnetic order, or give one to a crystal that really has none."], "caution": "Some of these results are doubtful; see the notes after them.", "values": {"electron_mass_mₑ": "over 50", "electron_masses_by_direction_mₑ": {"in the ab plane": "over 50", "along c": "over 50"}, "electron_density_of_states_mass_mₑ": 42, "effective_density_of_conduction_states_at_300_K_per_cm3": 6.8e+21, "conduction_bottom_at": "zone-boundary point k = (0, 0.5, 1)", "distance_to_the_next_conduction_band_of_its_spin_eV": 0.0, "distance_to_the_conduction_bottom_of_the_other_spin_eV": 0.29, "hole_mass_mₑ": "over 50", "hole_masses_by_direction_mₑ": {"in the ab plane": "over 50", "along c": "over 50"}, "hole_density_of_states_mass_mₑ": 14, "effective_density_of_valence_states_at_300_K_per_cm3": 1.3e+21, "valence_top_at": "Γ", "distance_to_the_next_valence_band_of_its_spin_eV": 2.11, "distance_to_the_valence_top_of_the_other_spin_eV": 2.17}, "structure": {"cell": {"a": 5.356, "c": 13.082}, "sites": [["La", "3a", 0, 0, 0], ["Ce", "3b", 0, 0, 0.5], ["Al", "6c", 0, 0, 0.2501], ["O", "9d", 0.5319, 0, 0], ["O", "9e", 0.4647, 0, 0.5]], "relaxed_in": "r²SCAN+U (U = 1 eV on Ce)", "starting_structure": "a calculated one from the Materials Project"}, "ground_state": {"method": "r²SCAN+U", "program": "dft", "energy_above_hull_meV_per_atom": 0, "magnetic_order": "ferromagnetic", "kind_of_order_is_decided_in_this_method": false}, "notes_on_the_results": {"notes": ["Electrons, whose edge lies at the zone-boundary point k = (0, 0.5, 1): 69 mₑ in the ab plane and 79 along c, with a harmonic mean of 72. Their density-of-states mass, that of one band with both spins which would hold as many carriers as all their valleys do, is 41.7 mₑ. At the edge's own wavevector, the next band of its spin lies 0.02 eV higher. Among the states within 0.1 eV of the edge, that vertical distance falls to zero. The other spin's edge lies about 0.29 eV higher.", "Holes, whose edge lies at Γ: 64 mₑ in the ab plane and 83 along c, with a harmonic mean of 69. Their density-of-states mass, that of one band with both spins which would hold as many carriers as all their valleys do, is 14.2 mₑ. At the edge's own wavevector, the next band of its spin lies 2.25 eV lower. Among the states within 0.1 eV of the edge, that vertical distance falls to about 2.11 eV. The other spin's edge lies about 2.17 eV lower.", "HSE06 puts the conduction bottom at Γ, so the electrons' masses may differ from these.", "The gap of these bands, 1.96 eV, is well under HSE06's, 3.59, so their edges may be other states than the real ones, or have other shapes.", "The conduction band may be cerium's 4f, which r²SCAN misplaces.", "The remaining notes are on the crystal's structure and ground state.", "The magnetic order is undecided, since the lowest states are too close to rank with confidence.", "An order of the f orbitals shifts atoms by up to 0.04 Å, which is averaged out in the structure that is given."], "on_the_method": {"known_error": "We have no test on magnets or on bands as narrow as its electrons' and holes', whose masses depend strongly on the functional and the U, and whose real carriers often hop as small polarons."}}, "run_times": {"this_property": ["r²SCAN+U single point with band energies, 5 runs (10 atoms, 384 k-points, spin-polarised): from 26 s (bands at 5 k-points) to 50 s (bands at 320 k-points) on 16 vCPUs (AMD EPYC), summing to 3.2 min.", "BoltzTraP2, band interpolation and Boltzmann transport (10 atoms, 8 bands, 255 irreducible k-points): 11 s on 4 vCPUs (AMD EPYC).", "Together these used 53 vCPU-minutes."]}}